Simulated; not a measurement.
{"formula": "La2Ru3Ga5", "space_group": "Ibam", "property": "plasma frequency and Fermi velocity", "method": {"name": "r²SCAN", "program": "The DFT code and BoltzTraP2 26.3.1", "known_error": "In our tests on 28 metals, its plasma frequencies missed the measured ones by 13% in the median and were mostly too high, most of all in the magnets Fe and FeSn, at 1.7 and 2.6 times the measured."}, "notes": ["BoltzTraP2 interpolated the bands from 1976 irreducible k-points. The sums over the Fermi surface are at 300 K, without spin–orbit coupling. The plasma frequency is Drude's, unscreened. All electrons are taken to have one mean free path λ, which isn't calculated. Correlations that make electrons heavier are left out.", "These are the figures of the magnetic order that is given, and can change much with that order.", "The remaining notes are on the crystal's structure and ground state.", "r²SCAN can give a metal moments that are too large, or that the real one lacks, and can choose the wrong order."], "caution": "The crystal's structure or ground state is in some doubt; see the notes after the results.", "structure": {"cell": {"a": 10.035, "b": 12.934, "c": 5.827}, "sites": [["La", "8j", 0.2253, 0.3598, 0], ["Ru", "4a", 0, 0, 0.25], ["Ru", "8j", 0.0827, 0.649, 0], ["Ga", "4b", 0.5, 0, 0.25], ["Ga", "8g", 0, 0.2033, 0.25], ["Ga", "8j", 0.1768, 0.0877, 0]], "relaxed_in": "r²SCAN", "starting_structure": "a calculated one from the Alexandria database"}, "values": {"plasma_frequency_eV": 2.13, "rms_fermi_velocity_1e5_m_per_s": 2.44, "resistivity_times_mean_free_path_1e-16_ohm_m2": 28.6, "lowest_plasma_frequency_eV": 2.02, "highest_plasma_frequency_eV": 2.18, "resistivity_times_mean_free_path_along_best_axis_1e-16_ohm_m2": 26.6, "resistivity_times_mean_free_path_along_worst_axis_1e-16_ohm_m2": 31.0, "spin_polarisation_of_current_percent": -3}, "ground_state": {"method": "r²SCAN", "program": "dft", "energy_above_hull_meV_per_atom": 33, "magnetic_order": "ferromagnetic", "kind_of_order_is_decided_in_this_method": false}, "notes_on_the_results": {"notes": ["The plasma frequency is 2.18 eV along a, 2.17 along b and 2.02 along c, with a root mean square of 2.13.", "The resistivity times λ is 26.6 × 10⁻¹⁶ Ω m² along a, 28.6 along b and 31.0 along c, with a harmonic mean of 28.6.", "The mean plasma frequency is 1.48 eV for the majority spin and 1.53 eV for the minority spin, which add in squares. In these sums the two spins have 0.23 and 0.32 states per eV and atom, with root-mean-square velocities of 2.62 and 2.31 × 10⁵ m/s. With one relaxation time, the current's spin polarisation is 3%, in favour of the minority spin.", "The remaining notes are on the crystal's structure and ground state.", "The magnetic order is undecided, since the lowest states are too close to rank with confidence.", "The ground state leaves out spin–orbit coupling, which is strong on Ru, and can change or remove the moments, and with them the order and any gap."]}, "run_times": {"this_property": ["r²SCAN single point with band energies, 13 runs (20 atoms, 320 k-points, spin-polarised): from 39 s (bands at 38 k-points) to 3.6 min (bands at 494 k-points) on 16 vCPUs, summing to 26 min.", "BoltzTraP2, band interpolation and Boltzmann transport, 5 runs (20 atoms, 19 bands): from 4 s (38 irreducible k-points) to 30 s (1,976 irreducible k-points) on 4 vCPUs, summing to 53 s.", "Together these used 7.0 vCPU-hours."]}}